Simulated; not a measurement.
{"material": "β-In₀.₂₅Ga₁.₇₅O₃/β-Ga₂O₃ on β-In₀.₂₅Ga₁.₇₅O₃(−201)", "family": "junctions of β-Ga₂O₃'s alloys", "design": {"substrate": "beta-In0.25Ga1.75O3", "face": "-201", "first": "beta-In0.25Ga1.75O3", "second": "beta-Ga2O3"}, "junction": "β-In₀.₂₅Ga₁.₇₅O₃/β-Ga₂O₃ on β-In₀.₂₅Ga₁.₇₅O₃(−201)", "structure": "β-gallia", "substrate": "β-In₀.₂₅Ga₁.₇₅O₃", "face": "(−201)", "method": {"program": "dft", "version": "0.2.0 for most permittivities and relaxations of superlattices", "settings": "PAW at 520 eV. Each layer is relaxed in r²SCAN as a strained bulk crystal. Its band edges are those of a dielectric-dependent hybrid, which is PBE0 with its share of exact exchange set once to the inverse of the layer's electronic permittivity in r²SCAN. r²SCAN adds the shifts from a finer k-mesh and from spin–orbit coupling. The potentials at the atoms of an r²SCAN superlattice line up the two layers, whose middles are held while the interfaces relax, and the barriers are the mean of its two interfaces'."}, "check_against_measurements": {"summary": "The barrier for electrons was compared with 10 measured junctions of β-(Al,Ga)₂O₃ on β-Ga₂O₃ (Bhuiyan et al., 2020, 2021 and 2023; Wakabayashi et al., 2018), each a valence offset from photoemission plus measured gaps, with up to 52% Al, which was rounded to eighths. Its mean error was 0.07 eV in a value and 0.12 eV in a change between two junctions, but nine of the ten come from one laboratory and are uncertain by 0.15 to 0.2 eV, and four are on (100), which isn't offered here since its calculated value depends by up to 0.2 eV on where the alloy's cell is cut. The barrier for holes, on which the type of alignment rests, failed its check, and the face's effect, alloys with In or more Al, other substrates and the gaps are unchecked.", "properties": {"barrier for electrons": {"bar": "met", "least_change_taken_as_resolved": "0.2 eV"}}, "failed": {"barrier for holes": "an error in a change of 0.133 eV, against a bar of 0.06 and 0.125 for predicting no change"}}, "warnings": "An alloy is one small ordered cell, the interfaces are undoped, and the atoms don't vibrate. Whether a layer could be grown, or would relax its strain, separate or take another structure, is untested.", "definitions": "The barrier for electrons is the second layer's conduction edge less the first's, and that for holes is the first's valence edge less the second's. Of the four methods, the last is the result, and the only one that the check against measurements speaks of. The substrate only sets the lattice in the plane. Strain is positive under tension, against a lattice that in an alloy is interpolated linearly between calculated ones.", "barriers_from_the_first_layer_into_the_second_eV": {"r²SCAN": {"electrons": -0.022, "holes": 0.058}, "HSE06": {"electrons": -0.011, "holes": 0.057}, "dielectric-dependent hybrid": {"electrons": -0.011, "holes": 0.057}, "that hybrid with spin–orbit coupling": {"electrons": -0.011, "holes": 0.057}}, "calculated_alignment": "between straddling and staggered, as one barrier is under 0.1 eV", "layers": [{"material": "β-In₀.₂₅Ga₁.₇₅O₃", "is_an_ordered_model_of_an_alloy": true, "strains_along_the_cell_vectors_in_the_plane_percent": [0.0, 0.0], "principal_strains_in_the_plane_percent": [-0.0, 0.0], "strain_along_the_growth_percent": 0.03, "mean_bonds_A": {"In–O": 2.142, "Ga–O": 2.011, "Ga–O in tetrahedra": 1.848}, "electronic_permittivity_r2scan": 3.82, "share_of_exact_exchange": 0.262, "orbitals_of_the_edges_r2scan": {"valence": {"O 2p": 0.982, "Ga 4p": 0.007, "Ga 3d": 0.006}, "conduction": {"O 2s": 0.308, "O 2p": 0.014, "In 5s": 0.106, "Ga 4s": 0.559, "Ga 4p": 0.011}}, "gap_eV": {"r²SCAN": 2.783, "HSE06": 3.915, "dielectric-dependent hybrid": 4.756, "that hybrid with spin–orbit coupling": 4.757}, "structure_before_relaxing_A": {"symbols": ["O", "O", "O", "O", "O", "O", "O", "O", "O", "O", "O", "O", "In", "Ga", "Ga", "Ga", "Ga", "Ga", "Ga", "Ga"], "cell": [[14.995654, 0.0, 0.0], [0.0, 3.086, 0.0], [3.46135, 0.0, 4.729733]], "positions": [[3.345361, 0.0, 1.026352], [10.843188, 1.543, 1.026352], [13.282868, 0.0, 1.040541], [5.785041, 1.543, 1.040541], [8.355102, 0.0, 1.253379], [15.852929, 1.543, 1.253379], [10.101902, 0.0, 3.476354], [2.604075, 1.543, 3.476354], [5.174136, 0.0, 3.689192], [12.671963, 1.543, 3.689192], [15.111643, 0.0, 3.703381], [7.613816, 1.543, 3.703381], [5.11929, 0.0, 0.028378], [12.617117, 1.543, 0.028378], [13.337713, 0.0, 4.701355], [5.839886, 1.543, 4.701355], [14.978665, 0.0, 1.820947], [7.480838, 1.543, 1.820947], [3.478339, 0.0, 2.908786], [10.976166, 1.543, 2.908786]]}, "structure_after_relaxing_A": {"symbols": ["O", "O", "O", "O", "O", "O", "O", "O", "O", "O", "O", "O", "In", "Ga", "Ga", "Ga", "Ga", "Ga", "Ga", "Ga"], "cell": [[14.995654, 0.0, 0.0], [0.0, 3.086, 0.0], [3.481851, 0.0, 4.731256]], "positions": [[3.206685, -0.0, 1.059394], [10.903146, 1.543, 0.997963], [13.280183, -0.0, 1.02944], [5.880425, 1.543, 1.167697], [8.443379, 0.0, 1.260191], [15.778235, 1.543, 1.264427], [10.295207, 0.0, 3.406928], [2.577216, 1.543, 3.489884], [5.056504, -0.0, 3.746156], [12.752542, 1.543, 3.714278], [15.132689, -0.0, 3.696684], [7.507068, 1.543, 3.657412], [5.129507, -0.0, -0.009239], [12.626587, 1.543, 0.000212], [13.410438, 0.0, 4.715072], [5.731563, 1.543, 4.720733], [14.944267, -0.0, 1.82943], [7.576245, 1.543, 1.7968], [3.408294, -0.0, 2.919248], [11.134867, 1.543, 2.84985]]}}, {"material": "β-Ga₂O₃", "is_an_ordered_model_of_an_alloy": false, "strains_along_the_cell_vectors_in_the_plane_percent": [1.76, 1.55], "principal_strains_in_the_plane_percent": [1.55, 1.76], "strain_along_the_growth_percent": -1.29, "mean_bonds_A": {"Ga–O": 2.013, "Ga–O in tetrahedra": 1.853}, "electronic_permittivity_r2scan": 3.81, "share_of_exact_exchange": 0.262, "orbitals_of_the_edges_r2scan": {"valence": {"O 2p": 0.985, "Ga 3d": 0.011}, "conduction": {"O 2s": 0.313, "O 2p": 0.01, "Ga 4s": 0.669, "Ga 4p": 0.008}}, "gap_eV": {"r²SCAN": 2.819, "HSE06": 3.961, "dielectric-dependent hybrid": 4.802, "that hybrid with spin–orbit coupling": 4.803}, "structure_before_relaxing_A": {"symbols": ["O", "O", "O", "O", "O", "O", "O", "O", "O", "O", "O", "O", "Ga", "Ga", "Ga", "Ga", "Ga", "Ga", "Ga", "Ga"], "cell": [[14.995654, 0.0, 0.0], [0.0, 3.086, 0.0], [3.393107, 0.0, 4.644828]], "positions": [[3.330552, 0.0, 1.007928], [10.828379, 1.543, 1.007928], [13.267854, 0.0, 1.021862], [5.770027, 1.543, 1.021862], [8.337018, 0.0, 1.230879], [15.834844, 1.543, 1.230879], [10.051743, 0.0, 3.413949], [2.553916, 1.543, 3.413949], [5.120906, 0.0, 3.622966], [12.618733, 1.543, 3.622966], [15.058208, 0.0, 3.636901], [7.560381, 1.543, 3.636901], [5.118881, 0.0, 0.027869], [12.616708, 1.543, 0.027869], [13.269879, 0.0, 4.616959], [5.772053, 1.543, 4.616959], [14.952391, 0.0, 1.788259], [7.454564, 1.543, 1.788259], [3.436369, 0.0, 2.856569], [10.934196, 1.543, 2.856569]]}, "structure_after_relaxing_A": {"symbols": ["O", "O", "O", "O", "O", "O", "O", "O", "O", "O", "O", "O", "Ga", "Ga", "Ga", "Ga", "Ga", "Ga", "Ga", "Ga"], "cell": [[14.995654, 0.0, 0.0], [0.0, 3.086, 0.0], [3.475483, 0.0, 4.630148]], "positions": [[3.365695, 0.0, 1.008698], [10.863522, 1.543, 1.008698], [13.313495, 0.0, 0.99753], [5.815668, 1.543, 0.99753], [8.360645, 0.0, 1.215823], [15.858472, 1.543, 1.215823], [10.110492, 0.0, 3.414325], [2.612665, 1.543, 3.414325], [5.157642, 0.0, 3.632618], [12.655469, 1.543, 3.632618], [15.105442, 0.0, 3.62145], [7.607615, 1.543, 3.62145], [5.119577, 0.0, 0.018166], [12.617404, 1.543, 0.018166], [13.351559, 0.0, 4.611982], [5.853733, 1.543, 4.611982], [14.993306, 0.0, 1.753354], [7.49548, 1.543, 1.753354], [3.47783, 0.0, 2.876794], [10.975657, 1.543, 2.876794]]}}], "superlattice": {"thicknesses_A": {"β-Ga₂O₃": 13.9, "β-In₀.₂₅Ga₁.₇₅O₃": 14.2}, "atoms_held": [1, 4, 7, 10, 13, 16, 19, 22, 25, 28, 31, 34, 37, 40, 43, 46, 49, 52, 55, 58, 61, 64, 67, 70, 73, 76, 79, 82, 85, 88, 91, 94, 97, 100, 103, 106, 109, 112, 115, 118], "structure_before_relaxing_A": {"symbols": ["O", "O", "O", "O", "O", "O", "O", "O", "O", "O", "O", "O", "O", "O", "O", "O", "O", "O", "O", "O", "O", "O", "O", "O", "O", "O", "O", "O", "O", "O", "O", "O", "O", "O", "O", "O", "Ga", "Ga", "Ga", "Ga", "Ga", "Ga", "Ga", "Ga", "Ga", "Ga", "Ga", "Ga", "Ga", "Ga", "Ga", "Ga", "Ga", "Ga", "Ga", "Ga", "Ga", "Ga", "Ga", "Ga", "O", "O", "O", "O", "O", "O", "O", "O", "O", "O", "O", "O", "O", "O", "O", "O", "O", "O", "O", "O", "O", "O", "O", "O", "O", "O", "O", "O", "O", "O", "O", "O", "O", "O", "O", "O", "In", "In", "In", "Ga", "Ga", "Ga", "Ga", "Ga", "Ga", "Ga", "Ga", "Ga", "Ga", "Ga", "Ga", "Ga", "Ga", "Ga", "Ga", "Ga", "Ga", "Ga", "Ga", "Ga"], "cell": [[14.995654, 0.0, 0.0], [0.0, 3.086, 0.0], [5.876348, 0.0, 28.084212]], "positions": [[3.365695, 0.0, 1.008698], [6.841178, 0.0, 5.638846], [10.316661, 0.0, 10.268994], [10.863522, 1.543, 1.008698], [14.339005, 1.543, 5.638846], [2.818834, 1.543, 10.268994], [13.313495, 0.0, 0.99753], [1.793324, 0.0, 5.627678], [5.268807, 0.0, 10.257826], [5.815668, 1.543, 0.99753], [9.291151, 1.543, 5.627678], [12.766634, 1.543, 10.257826], [8.360645, 0.0, 1.215823], [11.836128, 0.0, 5.845971], [15.311611, 0.0, 10.476119], [0.862818, 1.543, 1.215823], [4.338301, 1.543, 5.845971], [7.813784, 1.543, 10.476119], [10.110492, 0.0, 3.414325], [13.585975, 0.0, 8.044473], [17.061458, 0.0, 12.674621], [2.612665, 1.543, 3.414325], [6.088148, 1.543, 8.044473], [9.563631, 1.543, 12.674621], [5.157642, 0.0, 3.632618], [8.633125, 0.0, 8.262766], [12.108608, 0.0, 12.892914], [12.655469, 1.543, 3.632618], [16.130952, 1.543, 8.262766], [4.610781, 1.543, 12.892914], [15.105442, 0.0, 3.62145], [3.585271, 0.0, 8.251598], [7.060754, 0.0, 12.881746], [7.607615, 1.543, 3.62145], [11.083098, 1.543, 8.251598], [14.558581, 1.543, 12.881746], [5.119577, 0.0, 0.018166], [8.59506, 0.0, 4.648314], [12.070543, 0.0, 9.278462], [12.617404, 1.543, 0.018166], [1.097233, 1.543, 4.648314], [4.572716, 1.543, 9.278462], [13.351559, 0.0, 4.611982], [16.827042, 0.0, 9.24213], [5.306871, 0.0, 13.872278], [5.853733, 1.543, 4.611982], [9.329216, 1.543, 9.24213], [12.804699, 1.543, 13.872278], [14.993306, 0.0, 1.753354], [3.473135, 0.0, 6.383502], [6.948618, 0.0, 11.01365], [7.49548, 1.543, 1.753354], [10.970963, 1.543, 6.383502], [14.446446, 1.543, 11.01365], [3.47783, 0.0, 2.876794], [6.953313, 0.0, 7.506942], [10.428796, 0.0, 12.13709], [10.975657, 1.543, 2.876794], [14.45114, 1.543, 7.506942], [2.930969, 1.543, 12.13709], [13.633134, 0.0, 14.949838], [17.114985, 0.0, 19.681094], [5.601182, 0.0, 24.41235], [6.333941, 1.543, 14.888407], [9.815792, 1.543, 19.619663], [13.297643, 1.543, 24.350919], [8.710978, 0.0, 14.919884], [12.192829, 0.0, 19.65114], [15.67468, 0.0, 24.382396], [16.306874, 1.543, 15.058141], [4.793071, 1.543, 19.789397], [8.274922, 1.543, 24.520653], [3.874174, 0.0, 15.150635], [7.356025, 0.0, 19.881891], [10.837876, 0.0, 24.613147], [11.20903, 1.543, 15.154871], [14.690881, 1.543, 19.886127], [18.172732, 1.543, 24.617383], [5.726002, 0.0, 17.297372], [9.207853, 0.0, 22.028628], [12.689704, 0.0, 26.759884], [13.003665, 1.543, 17.380328], [16.485516, 1.543, 22.111584], [19.967367, 1.543, 26.84284], [15.482953, 0.0, 17.6366], [18.964804, 0.0, 22.367856], [7.451001, 0.0, 27.099112], [8.183337, 1.543, 17.604722], [11.665188, 1.543, 22.335978], [15.147039, 1.543, 27.067234], [10.563484, 0.0, 17.587128], [14.045335, 0.0, 22.318384], [17.527186, 0.0, 27.04964], [17.933517, 1.543, 17.547856], [6.419714, 1.543, 22.279112], [9.901565, 1.543, 27.010368], [15.555956, 0.0, 13.881205], [4.042153, 0.0, 18.612461], [7.524004, 0.0, 23.343717], [8.057382, 1.543, 13.890656], [11.539233, 1.543, 18.621912], [15.021084, 1.543, 23.353168], [8.841233, 0.0, 18.605516], [12.323084, 0.0, 23.336772], [15.804935, 0.0, 28.068028], [16.158012, 1.543, 18.611177], [19.639863, 1.543, 23.342433], [8.12606, 1.543, 28.073689], [10.375062, 0.0, 15.719874], [13.856913, 0.0, 20.45113], [17.338764, 0.0, 25.182386], [18.002694, 1.543, 15.687244], [6.488891, 1.543, 20.4185], [9.970742, 1.543, 25.149756], [13.834743, 0.0, 16.809692], [17.316594, 0.0, 21.540948], [5.802791, 0.0, 26.272204], [6.565662, 1.543, 16.740294], [10.047513, 1.543, 21.47155], [13.529364, 1.543, 26.202806]]}, "structure_after_relaxing_A": {"symbols": ["O", "O", "O", "O", "O", "O", "O", "O", "O", "O", "O", "O", "O", "O", "O", "O", "O", "O", "O", "O", "O", "O", "O", "O", "O", "O", "O", "O", "O", "O", "O", "O", "O", "O", "O", "O", "Ga", "Ga", "Ga", "Ga", "Ga", "Ga", "Ga", "Ga", "Ga", "Ga", "Ga", "Ga", "Ga", "Ga", "Ga", "Ga", "Ga", "Ga", "Ga", "Ga", "Ga", "Ga", "Ga", "Ga", "O", "O", "O", "O", "O", "O", "O", "O", "O", "O", "O", "O", "O", "O", "O", "O", "O", "O", "O", "O", "O", "O", "O", "O", "O", "O", "O", "O", "O", "O", "O", "O", "O", "O", "O", "O", "In", "In", "In", "Ga", "Ga", "Ga", "Ga", "Ga", "Ga", "Ga", "Ga", "Ga", "Ga", "Ga", "Ga", "Ga", "Ga", "Ga", "Ga", "Ga", "Ga", "Ga", "Ga", "Ga"], "cell": [[14.995654, 0.0, 0.0], [0.0, 3.086, 0.0], [5.876348, 0.0, 28.084212]], "positions": [[3.358019, -0.0, 0.973343], [6.841178, 0.0, 5.638846], [10.307586, -0.0, 10.265703], [10.850843, 1.543, 0.992597], [14.339005, 1.543, 5.638846], [2.833417, 1.543, 10.23527], [13.299272, -0.0, 0.98272], [1.793324, 0.0, 5.627678], [5.259111, -0.0, 10.269108], [5.821554, 1.543, 0.976509], [9.291151, 1.543, 5.627678], [12.744134, 1.543, 10.241547], [8.359966, -0.0, 1.200372], [11.836128, 0.0, 5.845971], [15.317716, 0.0, 10.499139], [0.857388, 1.543, 1.203963], [4.338301, 1.543, 5.845971], [7.806194, 1.543, 10.469419], [10.107004, -0.0, 3.409166], [13.585975, 0.0, 8.044473], [17.239731, 0.0, 12.618798], [2.610884, 1.543, 3.404621], [6.088148, 1.543, 8.044473], [9.54993, 1.543, 12.671675], [5.145296, -0.0, 3.622895], [8.633125, 0.0, 8.262766], [12.043896, -0.0, 12.9341], [12.645354, 1.543, 3.630142], [16.130952, 1.543, 8.262766], [4.712925, 1.543, 12.910343], [15.099895, -0.0, 3.613022], [3.585271, 0.0, 8.251598], [7.104583, 0.0, 12.883996], [7.603476, 1.543, 3.613792], [11.083098, 1.543, 8.251598], [14.424123, 1.543, 12.842375], [5.126187, 0.0, -0.006114], [8.59506, 0.0, 4.648314], [12.056144, -0.0, 9.260931], [12.600795, 1.543, -0.001685], [1.097233, 1.543, 4.648314], [4.575742, 1.543, 9.256424], [13.349543, -0.0, 4.598942], [16.827042, 0.0, 9.24213], [5.373753, 0.0, 13.904438], [5.845647, 1.543, 4.596386], [9.329216, 1.543, 9.24213], [12.696002, 1.543, 13.930133], [14.985702, -0.0, 1.734138], [3.473135, 0.0, 6.383502], [6.945986, -0.0, 11.020851], [7.496743, 1.543, 1.74057], [10.970963, 1.543, 6.383502], [14.416307, 1.543, 10.980971], [3.46691, -0.0, 2.84426], [6.953313, 0.0, 7.506942], [10.401483, -0.0, 12.130969], [10.968857, 1.543, 2.859766], [14.45114, 1.543, 7.506942], [3.082444, 1.543, 12.079102], [13.639671, 0.0, 14.983742], [17.114985, 0.0, 19.681094], [5.609418, 0.0, 24.415829], [6.348323, 1.543, 14.907702], [9.815792, 1.543, 19.619663], [13.283549, 1.543, 24.385788], [8.724841, 0.0, 14.93455], [12.192829, 0.0, 19.65114], [15.684621, 0.0, 24.369002], [16.302768, 1.543, 15.069075], [4.793071, 1.543, 19.789397], [8.300151, 1.543, 24.53819], [3.877651, 0.0, 15.168933], [7.356025, 0.0, 19.881891], [10.833839, -0.0, 24.593595], [11.21214, 1.543, 15.169387], [14.690881, 1.543, 19.886127], [18.179997, 1.543, 24.624185], [5.731044, 0.0, 17.306646], [9.207853, 0.0, 22.028628], [12.5186, -0.0, 26.820107], [13.00591, 1.543, 17.390056], [16.485516, 1.543, 22.111584], [19.975385, 1.543, 26.844548], [15.494903, 0.0, 17.645144], [18.964804, 0.0, 22.367856], [7.507175, 0.0, 27.063409], [8.194944, 1.543, 17.607506], [11.665188, 1.543, 22.335978], [15.049882, 1.543, 27.051641], [10.56881, 0.0, 17.596518], [14.045335, 0.0, 22.318384], [17.482359, -0.0, 27.048377], [17.934647, 1.543, 17.553711], [6.419714, 1.543, 22.279112], [10.027554, 1.543, 27.049735], [15.544997, -0.0, 13.896746], [4.042153, 0.0, 18.612461], [7.536631, 0.0, 23.361351], [8.073722, 1.543, 13.912192], [11.539233, 1.543, 18.621912], [15.018872, 1.543, 23.373035], [8.843894, 0.0, 18.618439], [12.323084, 0.0, 23.336772], [15.739856, -0.0, 28.038858], [16.16569, 1.543, 18.624952], [19.639863, 1.543, 23.342433], [8.230939, 1.543, 28.014025], [10.381368, 0.0, 15.739817], [13.856913, 0.0, 20.45113], [17.339777, 0.0, 25.175811], [17.999629, 1.543, 15.696412], [6.488891, 1.543, 20.4185], [10.001685, 1.543, 25.180583], [13.845354, 0.0, 16.840063], [17.316594, 0.0, 21.540948], [5.824091, 0.0, 26.279076], [6.572595, 1.543, 16.75985], [10.047513, 1.543, 21.47155], [13.383861, 1.543, 26.261427]]}}, "run_times": ["r²SCAN relaxation of a strained layer in the DFT code, 2 runs (20 atoms): 34 to 70 s each on 16 vCPUs (Intel Xeon).", "r²SCAN bands and permittivity of a strained layer in the DFT code, 2 runs (20 atoms): 94 to 109 s each on 16 vCPUs (Intel Xeon).", "r²SCAN, HSE06, dielectric-dependent hybrid and spin–orbit levels of a strained layer in the DFT code, 2 runs (20 atoms): 33 to 138 s each on 16 vCPUs (AMD EPYC, Intel Xeon).", "r²SCAN relaxation of the superlattice (120 atoms): 71 s on 16 vCPUs (AMD EPYC)."]}